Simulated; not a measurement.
{"formula": "CsSbF4", "space_group": "Pbam", "property": "relaxed structure and formation energy", "method": {"name": "r²SCAN", "program": "dft", "known_error": "On oxides and halides in our tests, it missed measured formation enthalpies by 0.07 eV per atom and volumes by 1% on average. Its competing phases and elements may have used any of our builds. Put on one zero, their energies agreed within 0.13 meV per atom in nine of ten, but about one magnetic run in fifty ended in another state."}, "notes": ["A learned potential took the relaxation's first steps, and DFT finished it. No distortion of lower symmetry was looked for, except any that an order of spins or orbitals brings, so the crystal may be unstable against one.", "The values with spin–orbit coupling rest on a further run, with no atom moved. All the others leave it out.", "The hull is built from a list of measured and predicted phases of these elements, in the same method. Most of those were relaxed by a learned potential and then loosely by DFT, which in a few left the potential's cell as it was.", "A label such as Cs1 counts that element's sites, in the structure's order.", "The formation energy is relative to bcc Cs, rhombohedral Sb and F₂ molecules.", "The gap of a halide in r²SCAN is typically 25 to 35% too narrow, by our tests."], "structure": {"cell": {"a": 9.619, "b": 15.702, "c": 6.342}, "sites": [["Cs", "4g", 0.0914, 0.1155, 0], ["Cs", "4h", 0.1384, 0.7624, 0.5], ["Sb", "4g", 0.0292, 0.3712, 0], ["Sb", "4h", 0.2129, 0.499, 0.5], ["F", "4g", 0.112, 0.7182, 0], ["F", "4h", 0.1627, 0.0966, 0.5], ["F", "8i", 0.1106, 0.2949, 0.2236], ["F", "8i", 0.1237, 0.5857, 0.2442], ["F", "8i", 0.1596, 0.9524, 0.2796]], "relaxed_in": "r²SCAN", "before_relaxation": {"source": "a measured one from the Crystallography Open Database", "space_group": "Pbam", "cell": {"a": 9.566, "b": 15.804, "c": 6.36}, "sites": [["Cs", "4g", 0.0882, 0.1156, 0], ["Cs", "4h", 0.1405, 0.7613, 0.5], ["Sb", "4g", 0.0292, 0.3711, 0], ["Sb", "4h", 0.2143, 0.4992, 0.5], ["F", "4g", 0.1128, 0.7157, 0], ["F", "4h", 0.1648, 0.0952, 0.5], ["F", "8i", 0.1118, 0.2954, 0.219], ["F", "8i", 0.1232, 0.5842, 0.242], ["F", "8i", 0.1596, 0.952, 0.283]]}}, "values": {"formation_energy_eV_per_atom": -2.746, "energy_above_hull_meV_per_atom": 0, "cohesive_energy_eV_per_atom": 3.87, "band_gap_eV": 5.1, "gap_is_direct": true, "least_direct_gap_eV": 5.1, "density_g_per_cm3": 4.59, "volume_Å3_per_atom": 19.96, "magnetic_order": "none", "formation_energy_with_spin_orbit_eV_per_atom": -2.739, "band_gap_with_spin_orbit_eV": 5.04, "least_direct_gap_with_spin_orbit_eV": 5.04, "dimensions_of_bonding": 3, "is_polar": false, "nearest_neighbours_Å": {"Sb–F": 1.94, "Cs–F": 3.03}, "neighbours": {"Cs1 and Cs2": "12 F at 3.03 to 3.65 Å", "Sb1": "5 F (1 at 1.95, 2 at 2.01 and 2 at 2.24 Å)", "Sb2": "5 F (1 at 1.94, 2 at 2.00 and 2 at 2.28 Å)", "F1 and F2": "1 Sb at 1.94 to 1.95 Å and 4 Cs at 3.23 to 3.65 Å", "F3 and F5": "1 Sb at 2.00 to 2.01 Å and 3 Cs at 3.03 to 3.30 Å", "F4": "2 Sb at 2.24 and 2.28 Å (157° apart) and 2 Cs at 3.18 and 3.22 Å"}, "shortest_distances_of_other_pairs_Å": {"Cs–Sb": 3.98}, "lowest_mixture_of_other_formulas": [{"formula": "CsSb2F7", "space_group": "C2/c", "share_of_atoms": 0.556, "formation_energy_eV_per_atom": -2.66, "structure_is_from": "the Materials Project"}, {"formula": "Cs2SbF5", "space_group": "Cmcm", "share_of_atoms": 0.444, "formation_energy_eV_per_atom": -2.838, "structure_is_from": "the Materials Project"}], "energy_above_that_mixture_meV_per_atom": -7}, "measured": ["Measured at an unlisted temperature: a = 9.566 Å, b = 15.804 Å and c = 6.360 Å (Koordinatsionnaya Khimiya 8, 1539, 1982; COD 1530524). The relaxed volume is 0.4% smaller. In the measured cell, the relaxed fractional coordinates put every atom within 0.04 Å of its measured place.", "Measured: volume 20.03 Å³/atom (diffraction)."], "notes_on_the_results": {"notes": ["Through its 5 F, each Sb shares corners with 2 Sb (Sb–F–Sb 157°). That count leaves out Cs.", "Another structure of this formula, one built by analogy with a form of NaSbF₄, in space group P2_1/m, lies 3 meV per atom above the crystal, which counts as a tie, and its volume is about 4% larger.", "The relaxed crystal is itself among the listed phases, one from the Materials Project, and the Materials Project or the COD lists a sample in its space group.", "No moments survive from a start with parallel spins.", "The band gap is direct, at Γ. The valence bands are as high at the zone-boundary point k = (0.5, 0, 0), to within 0.01 eV. Here k is in the reciprocal axes of the conventional cell."]}, "run_times": {"relaxation_and_ground_state": ["The learned potential PET-MAD, first guess at the structure, which DFT may not use (48 atoms): 16 s on 4 vCPUs (AMD EPYC).", "r²SCAN single point, 2 runs (48 atoms): 17 s (12 k-points, spin-polarised) and 17 s (40 k-points) on 16 vCPUs (AMD EPYC).", "r²SCAN single point (48 atoms, 8 k-points): 32 s on 4 vCPUs (AMD EPYC).", "r²SCAN relaxation (48 atoms, 12 k-points, 6 steps): 21 s on 16 vCPUs (AMD EPYC).", "r²SCAN single point with band energies, 2 runs (48 atoms, 12 k-points): 23 s (bands at 26 k-points) and 29 s (bands at 39 k-points) on 16 vCPUs (AMD EPYC).", "r²SCAN+SOC single point with band energies (48 atoms, 8 k-points, bands at 13 k-points): 51 s on 16 vCPUs (AMD EPYC).", "Together these used 45 vCPU-minutes."]}}